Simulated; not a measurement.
{"formula": "MgIn4Bi", "space_group": "Cmcm", "property": "Bader charges", "method": {"name": "r²SCAN, with Bader's analysis of the density", "program": "our DFT code", "known_error": "In our tests on over 100 crystals, our DFT code's and VASP's mean charges of an element differed by 0.01 e in the median, and by about 0.3 e at most, in perchlorates, where our DFT code's match a calculation with all the electrons."}, "notes": ["Sites are numbered by element in the order of the structure's list, and are given only where an element's atoms differ by 0.05 e or more.", "A Bader charge is not an oxidation state: in a salt it's usually smaller, and in an alloy it also counts how the atoms share the space.", "Our own script averages the atoms' charges, and gives any maximum of the density on a bond between two like atoms of a non-metal or metalloid to those atoms.", "Electrons between the atoms, as in an electride, count as an atom's unless the density has a maximum there.", "The values leave out spin–orbit coupling."], "values": {"mean_charges_e": {"Mg": 1.38, "In": -0.21, "Bi": -0.54}, "charges_of_unlike_sites_e": {"In1": -0.01, "In2": -0.41}, "mean_basin_volumes_Å3": {"Mg": 10.1, "In": 29.0, "Bi": 36.2}}, "structure": {"cell": {"a": 6.217, "b": 20.383, "c": 5.129}, "sites": [["Mg", "4c", 0, 0.157, 0.25], ["In", "8g", 0.2396, 0.9544, 0.25], ["In", "8g", 0.2471, 0.2953, 0.25], ["Bi", "4c", 0, 0.6074, 0.25]], "relaxed_in": "r²SCAN", "starting_structure": "a calculated one from the Alexandria database"}, "ground_state": {"method": "r²SCAN", "program": "our DFT code", "energy_above_hull_meV_per_atom": 116, "magnetic_order": "none"}, "run_times": {"this_property": ["Our DFT code, r²SCAN single point with Bader charges (12 atoms, 280 k-points): 15 s on 16 vCPUs (AMD EPYC)."]}}